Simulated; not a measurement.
{"formula": "C16H7CuN9", "space_group": "P-1", "property": "electric field gradients and quadrupole couplings", "method": {"name": "r²SCAN+rVV10", "program": "dft", "known_error": "In our tests on 74 crystals, none a known magnet or with a U, 83 quadrupole couplings lay typically 10% from the measured ones, but small ones can be far off, and in four salts with nearly degenerate d orbitals Fe's Mössbauer splittings were mostly 1.6 to 3 times too large."}, "notes": ["The gradients are for atoms at rest. Vzz is the tensor's principal value of largest size. A coupling is the size of eQVzz/h, for the isotope's tabulated quadrupole moment Q (Stone, IAEA, INDC(NDS)-0833, 2021). A site's number counts its element's sites in the structure's order.", "The gradients are those of the magnetic state, whose order, uneven filling of the orbitals or slight distortion can give a site a gradient or an asymmetry that the structure's symmetry forbids. Where it makes a site's atoms differ, the largest is given. An NQR line leaves out the hyperfine field of that order, which would split it.", "Our tests had no ²H, and no ¹⁴N in a molecule. Where water or a CH₃, NH₃ or NH₄ group turns, a measured coupling is an average, and can be far smaller.", "The remaining notes are on the crystal's structure and ground state.", "Without a U, the gap in r²SCAN+rVV10 of a compound with moments on an open d shell can be several times too narrow.", "r²SCAN+rVV10 can choose the wrong magnetic order, or give one to a crystal that really has none."], "caution": "Some of these results are doubtful; see the notes after them.", "values": {"sites": {"Cu": {"Vzz_1e21_V_per_m2": -14.7, "asymmetry": 0.02, "Vzz_axis": "towards a neighbouring N", "isotope": "63Cu", "quadrupole_coupling_size_MHz": 78.1, "highest_NQR_line_MHz": 39.0}, "C1": {"Vzz_1e21_V_per_m2": -3.5, "asymmetry": 0.13}, "C2": {"Vzz_1e21_V_per_m2": -3.17, "asymmetry": 0.03}, "C3": {"Vzz_1e21_V_per_m2": 3.69, "asymmetry": 0.92}, "C4": {"Vzz_1e21_V_per_m2": -4.45, "asymmetry": 0.03}, "C5": {"Vzz_1e21_V_per_m2": -2.28, "asymmetry": 0.1}, "C6": {"Vzz_1e21_V_per_m2": 2.81, "asymmetry": 0.05}, "C7": {"Vzz_1e21_V_per_m2": -3.47, "asymmetry": 0.17}, "C8": {"Vzz_1e21_V_per_m2": -2.16, "asymmetry": 0.86}, "C9": {"Vzz_1e21_V_per_m2": -1.22, "asymmetry": 0.45}, "C10": {"Vzz_1e21_V_per_m2": -3.37, "asymmetry": 0.06}, "C11": {"Vzz_1e21_V_per_m2": 3.82, "asymmetry": 0.06}, "C12": {"Vzz_1e21_V_per_m2": -2.7, "asymmetry": 0.22}, "C13": {"Vzz_1e21_V_per_m2": 2.82, "asymmetry": 0.25}, "C14": {"Vzz_1e21_V_per_m2": -4.64, "asymmetry": 0.04}, "C15": {"Vzz_1e21_V_per_m2": -3.11, "asymmetry": 0.02}, "C16": {"Vzz_1e21_V_per_m2": -3.37, "asymmetry": 0.11}, "N1": {"Vzz_1e21_V_per_m2": 5.08, "asymmetry": 0.39, "isotope": "14N", "quadrupole_coupling_size_MHz": 2.51, "highest_NQR_line_MHz": 2.12}, "N2": {"Vzz_1e21_V_per_m2": -7.06, "asymmetry": 0.76, "isotope": "14N", "quadrupole_coupling_size_MHz": 3.49, "highest_NQR_line_MHz": 3.28}, "N3": {"Vzz_1e21_V_per_m2": 5.13, "asymmetry": 0.43, "isotope": "14N", "quadrupole_coupling_size_MHz": 2.54, "highest_NQR_line_MHz": 2.17}, "N4": {"Vzz_1e21_V_per_m2": -5.03, "asymmetry": 0.13, "isotope": "14N", "quadrupole_coupling_size_MHz": 2.48, "highest_NQR_line_MHz": 1.94}, "N5": {"Vzz_1e21_V_per_m2": -3.91, "asymmetry": 0.69, "isotope": "14N", "quadrupole_coupling_size_MHz": 1.93, "highest_NQR_line_MHz": 1.78}, "N6": {"Vzz_1e21_V_per_m2": 5.76, "asymmetry": 0.73, "isotope": "14N", "quadrupole_coupling_size_MHz": 2.85, "highest_NQR_line_MHz": 2.65}, "N7": {"Vzz_1e21_V_per_m2": -3.59, "asymmetry": 0.82, "isotope": "14N", "quadrupole_coupling_size_MHz": 1.78, "highest_NQR_line_MHz": 1.69}, "N8": {"Vzz_1e21_V_per_m2": -7.23, "asymmetry": 0.75, "isotope": "14N", "quadrupole_coupling_size_MHz": 3.57, "highest_NQR_line_MHz": 3.35}, "N9": {"Vzz_1e21_V_per_m2": -5.96, "asymmetry": 0.9, "isotope": "14N", "quadrupole_coupling_size_MHz": 2.95, "highest_NQR_line_MHz": 2.87}, "H1": {"Vzz_1e21_V_per_m2": 2.68, "asymmetry": 0.06, "isotope": "2H", "quadrupole_coupling_size_MHz": 0.185, "highest_NQR_line_MHz": 0.142}, "H2": {"Vzz_1e21_V_per_m2": 2.93, "asymmetry": 0.1, "isotope": "2H", "quadrupole_coupling_size_MHz": 0.203, "highest_NQR_line_MHz": 0.157}, "H3": {"Vzz_1e21_V_per_m2": 2.88, "asymmetry": 0.06, "isotope": "2H", "quadrupole_coupling_size_MHz": 0.199, "highest_NQR_line_MHz": 0.152}, "H4": {"Vzz_1e21_V_per_m2": 2.89, "asymmetry": 0.09, "isotope": "2H", "quadrupole_coupling_size_MHz": 0.2, "highest_NQR_line_MHz": 0.154}, "H5": {"Vzz_1e21_V_per_m2": 2.83, "asymmetry": 0.04, "isotope": "2H", "quadrupole_coupling_size_MHz": 0.196, "highest_NQR_line_MHz": 0.149}, "H6": {"Vzz_1e21_V_per_m2": 2.79, "asymmetry": 0.09, "isotope": "2H", "quadrupole_coupling_size_MHz": 0.192, "highest_NQR_line_MHz": 0.149}, "H7": {"Vzz_1e21_V_per_m2": 2.62, "asymmetry": 0.16, "isotope": "2H", "quadrupole_coupling_size_MHz": 0.181, "highest_NQR_line_MHz": 0.143}}}, "structure": {"cell": {"a": 7.355, "b": 10.702, "c": 11.292, "alpha": 116.51, "beta": 87.98, "gamma": 108.43}, "sites": [["Cu", "2i", 0.0677, 0.1561, 0.2631], ["C", "2i", 0.1245, 0.1843, 0.8789], ["C", "2i", 0.1186, 0.4079, 0.881], ["C", "2i", 0.1572, 0.4842, 0.3725], ["C", "2i", 0.183, 0.3376, 0.9418], ["C", "2i", 0.2147, 0.0408, 0.4394], ["C", "2i", 0.239, 0.6318, 0.4661], ["C", "2i", 0.229, 0.815, 0.903], ["C", "2i", 0.2523, 0.4065, 0.5145], ["C", "2i", 0.2547, 0.2751, 0.52], ["C", "2i", 0.3156, 0.4218, 0.0576], ["C", "2i", 0.3303, 0.6655, 0.5873], ["C", "2i", 0.3139, 0.1118, 0.5652], ["C", "2i", 0.3357, 0.5514, 0.6133], ["C", "2i", 0.39, 0.8188, 0.967], ["C", "2i", 0.3852, 0.8136, 0.0892], ["C", "2i", 0.4403, 0.1662, 0.0924], ["N", "2i", 0.0775, 0.0558, 0.8206], ["N", "2i", 0.0663, 0.464, 0.8281], ["N", "2i", 0.1001, 0.811, 0.8435], ["N", "2i", 0.1649, 0.3745, 0.3961], ["N", "2i", 0.1791, 0.1439, 0.4129], ["N", "2i", 0.3021, 0.1536, 0.1452], ["N", "2i", 0.3362, 0.2588, 0.6145], ["N", "2i", 0.384, 0.8109, 0.1909], ["N", "2i", 0.4274, 0.4927, 0.1527], ["H", "2i", 0.0838, 0.454, 0.2775], ["H", "2i", 0.1711, 0.9253, 0.3676], ["H", "2i", 0.2316, 0.717, 0.4412], ["H", "2i", 0.3709, 0.0728, 0.6235], ["H", "2i", 0.3985, 0.7801, 0.6608], ["H", "2i", 0.4048, 0.5721, 0.7064], ["H", "2i", 0.4146, 0.344, 0.7038]], "relaxed_in": "r²SCAN+rVV10", "starting_structure": "a measured one from the Crystallography Open Database"}, "ground_state": {"method": "r²SCAN+rVV10", "program": "dft", "energy_above_hull_meV_per_atom": 340, "magnetic_order": "ferromagnetic", "kind_of_order_is_decided_in_this_method": false}, "notes_on_the_results": {"notes": ["By Löwdin's projections, Cu's d orbitals hold 9.28 electrons, and dxy + dx²−y² − (dxz + dyz)/2 − dz² is −0.57, with z along the axis of Vzz. These counts move charge from anions to cations, so they compare only between sites with like neighbours, and to about 0.03 electron. A positive imbalance makes Vzz more positive, but uneven p orbitals, which aren't counted, often outweigh it.", "Where the asymmetry is near 1, Vzz's sign and axis say little.", "The remaining notes are on the crystal's structure and ground state.", "Its volume ends 7% smaller than in the measured structure from which it began. The calculation leaves out thermal and zero-point expansion.", "The magnetic order is undecided, since the lowest states are too close to rank with confidence."]}, "run_times": {"this_property": ["r²SCAN+rVV10 single point with electric field gradients (66 atoms, 60 k-points, spin-polarised): 97 s on 16 vCPUs (AMD EPYC).", "r²SCAN+rVV10 single point (66 atoms, 60 k-points, spin-polarised): 2.3 min on 16 vCPUs (AMD EPYC).", "Together these used 63 vCPU-minutes."]}}